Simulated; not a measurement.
{"formula": "Ag2MgGeTe4", "space_group": "I-42m", "property": "surface energy and band edges", "of": {"face": "(0 0 1)", "termination": "half a plane of Ag, with 2 Te at 1.60 Å beneath it as cut"}, "method": {"name": "r²SCAN+rVV10 on a slab, with HSE06 for the band edges that are marked so", "program": "dft", "known_error": "In our tests on ten faces, ionisation energies were on average 0.4 eV off in HSE06 and 0.8 in r²SCAN, and up to 1.1 and 1.7 too low (MgO), and seven faces' affinities 0.3 and 0.4 eV off on average, and up to 0.9 and 1.2; the surface energy is untested."}, "notes": ["The cut leaves half of one plane on each side, and a face that ends in a whole plane can have very different values.", "The cut breaks 10.0 Ag–Te (2.75 Å) bonds per nm², for the two new faces together.", "The slab is bare and stoichiometric. A learned potential (PET-OMat) chose its cut and starting positions, from which r²SCAN+rVV10 relaxed it, with its middle held. A reconstruction may have been missed.", "The remaining notes are on the crystal's structure and ground state.", "The ground state's two gaps alone don't show whether spin–orbit coupling has inverted the bands.", "r²SCAN+rVV10 puts Cu's and Ag's filled d levels too high, so such a compound's gap is typically 0.6 to 1.1 eV too narrow, and can close.", "With spin–orbit coupling a gap in r²SCAN+rVV10 is usually too narrow, unless the bands are inverted, so it needn't be nearer the real one than the gap without."], "caution": "Some of these results are doubtful; see the notes after them.", "values": {"surface_energy_J_per_m2": 0.35, "ionisation_energy_eV": 4.87, "electron_affinity_eV": 4.52, "ionisation_energy_hse06_eV": 5.09, "electron_affinity_hse06_eV": 4.28, "gap_at_face_eV": 0.35, "tensile_surface_stress_averaged_over_directions_N_per_m": 0.2, "outer_atoms_move_out_from_slab_middle_A": {"Ag": -1.31}}, "structure": {"cell": {"a": 6.314, "c": 12.623}, "sites": [["Ag", "4d", 0, 0.5, 0.25], ["Mg", "2a", 0, 0, 0], ["Ge", "2b", 0, 0, 0.5], ["Te", "8i", 0.2353, 0.2353, 0.3769]], "relaxed_in": "r²SCAN+rVV10", "starting_structure": "a calculated one, made by putting other elements into a structure from the Materials Project or the Crystallography Open Database and relaxing it with the learned potential PET-OMat", "slab": {"atoms": 24, "thickness_A": 18.9, "surface_cell": {"a": 6.31, "b": 6.31, "gamma": 90.0}}}, "ground_state": {"method": "r²SCAN+rVV10", "program": "dft", "energy_above_hull_meV_per_atom": 37, "magnetic_order": "none"}, "notes_on_the_results": {"notes": ["Relaxing moves Ag atoms by up to 1.3 Å, so the values are of a face that has rearranged, and may no longer end as it was cut.", "The values leave out spin–orbit coupling, which takes the crystal's gap from 0.35 to 0.16 eV, and can move both band edges. If it inverts the bands, the real face may have states that cross the gap."]}, "run_times": {"this_property": ["The learned potential PET-OMat, first guess at the structure, which DFT may not use (8 atoms): 7 s on 4 vCPUs (Intel Xeon).", "The learned potential PET-OMat, screening and relaxations of candidate slabs, 3 runs (at most 128 atoms): from 57 s (1 face) to 3.2 min (13 faces) on 16 vCPUs, summing to 5.2 min.", "r²SCAN+rVV10 relaxation in a fixed cell (16 atoms, 16 k-points, cell with vacuum, 5 steps): 41 s on 4 vCPUs (AMD EPYC 9R45).", "r²SCAN+rVV10 single point, 5 runs: from 16 s (8 atoms, 128 k-points) to 42 s (16 atoms, 25 k-points, cell with vacuum) on 4 vCPUs (AMD EPYC), summing to 2.5 min.", "r²SCAN+rVV10 single point, 13 runs: from 17 s (24 atoms, 9 k-points, cell with vacuum) to 5.8 min (80 atoms, 28 k-points, cell with vacuum) on 16 vCPUs (AMD EPYC), summing to 16 min.", "r²SCAN+rVV10 relaxation in a fixed cell, 6 runs (cell with vacuum): from 34 s (24 atoms, 9 k-points, 7 steps) to 1.9 min (40 atoms, 25 k-points, 7 steps) on 16 vCPUs (AMD EPYC), summing to 5.7 min.", "r²SCAN+rVV10 single point with band energies (24 atoms, 25 k-points, bands at 16 k-points, cell with vacuum): 34 s on 16 vCPUs (AMD EPYC).", "r²SCAN+rVV10 single point with band energies (8 atoms, 75 k-points, bands at 1 k-point): 9 s on 4 vCPUs (AMD EPYC).", "HSE06 single point with band energies (8 atoms, 75 k-points, bands at 2 k-points): 26 s on 16 vCPUs (AMD EPYC).", "HSE06 single point (8 atoms, 75 k-points): 59 s on 16 vCPUs (Intel Xeon).", "HSE06 single point, 2 runs (9 k-points, cell with vacuum): 41 s (16 atoms) and 2.1 min (24 atoms) on 16 vCPUs (AMD EPYC).", "Together these used 8.8 vCPU-hours.", "These runs were for 5 cuts of its faces together."]}}